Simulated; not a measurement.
{"formula": "C18H17IO3", "space_group": "P2_1", "property": "spin–orbit splittings at the band edges", "method": {"name": "r²SCAN with spin–orbit coupling", "program": "dft", "known_error": "In our tests on 11 semiconductors with no atom heavier than tellurium, r²SCAN's split-off energies were typically 5% under the measured ones (in Carrier and Wei, arXiv:cond-mat/0403409), while its gaps are usually too narrow, and its spin splittings have had only one test against measurement (Sakano et al., arXiv:1205.3005)."}, "notes": ["The bands, and so the gap, were made self-consistent with spin–orbit coupling, with no atom moved.", "Coordinates of k are in the reciprocal axes of the conventional cell."], "caution": "The crystal's structure or ground state is in some doubt; see the notes after the results.", "structure": {"cell": {"a": 9.571, "b": 6.902, "c": 11.591, "beta": 92.21}, "sites": [["C", "2a", 0.0096, 0.005, 0.1281], ["C", "2a", 0.0172, 0.3462, 0.8011], ["C", "2a", 0.0349, 0.5048, 0.2655], ["C", "2a", 0.0625, 0.6761, 0.1905], ["C", "2a", 0.0596, 0.2351, 0.5338], ["C", "2a", 0.1157, 0.9983, 0.0506], ["C", "2a", 0.1149, 0, 0.6945], ["C", "2a", 0.1285, 0.3661, 0.7166], ["C", "2a", 0.1582, 0.1929, 0.6392], ["C", "2a", 0.1695, 0.6721, 0.1122], ["C", "2a", 0.1966, 0.831, 0.0432], ["C", "2a", 0.3105, 0.186, 0.6057], ["C", "2a", 0.3423, 0.1736, 0.4886], ["C", "2a", 0.4098, 0.6594, 0.4672], ["C", "2a", 0.4049, 0.1671, 0.2537], ["C", "2a", 0.4249, 0.1863, 0.6839], ["C", "2a", 0.4379, 0.6727, 0.3511], ["C", "2a", 0.4778, 0.1631, 0.4514], ["H", "2a", 0.0476, 0.7574, 0.4405], ["H", "2a", 0.0587, 0.3715, 0.2192], ["H", "2a", 0.0561, 0.6317, 0.8649], ["H", "2a", 0.0579, 0.1139, 0.4733], ["H", "2a", 0.1093, 0.5099, 0.34], ["H", "2a", 0.0942, 0.3651, 0.4902], ["H", "2a", 0.128, 0.8845, 0.6317], ["H", "2a", 0.135, 0.1214, -0.0047], ["H", "2a", 0.1859, 0.9663, 0.768], ["H", "2a", 0.2311, 0.541, 0.1039], ["H", "2a", 0.2799, 0.8241, 0.9825], ["H", "2a", 0.2578, 0.1752, 0.4243], ["H", "2a", 0.2702, 0.6053, 0.5798], ["H", "2a", 0.3352, 0.0418, 0.2589], ["H", "2a", 0.3445, 0.301, 0.2619], ["H", "2a", 0.3506, 0.6742, 0.2889], ["H", "2a", 0.4556, 0.1652, 0.1713], ["O", "2a", 0.1833, 0.5241, 0.7013], ["O", "2a", 0.2763, 0.6473, 0.4988], ["O", "2a", 0.4857, 0.6582, 0.6604], ["I", "2a", 0.406, 0.2123, 0.8647]], "relaxed_in": "r²SCAN+rVV10", "starting_structure": "a measured one from the Crystallography Open Database"}, "values": {"r²SCAN_gap_without_the_coupling_eV": 1.93, "r²SCAN_gap_with_the_coupling_eV": 1.92, "valence_top_at": "Γ", "conduction_bottom_at": "zone-boundary point k = (0.5, 0, −0.5)", "valence_spin_splitting_meV": 0, "valence_spin_splitting_coefficient_α_eV_Å": "under 0.05", "conduction_spin_splitting_meV": 0, "conduction_spin_splitting_coefficient_α_eV_Å": "under 0.05"}, "ground_state": {"method": "r²SCAN+rVV10", "program": "dft", "energy_above_hull_meV_per_atom": 193, "magnetic_order": "none"}, "notes_on_the_results": {"notes": ["Without the coupling, neither edge is a threefold level that lies clear of the other bands, so no split-off energy is given.", "Spins at the valence edge: the band's two branches lie within 1 meV of each other. Near Γ they have no splitting that is linear in k, or one with a coefficient under 0.05 eV Å. The fit gives about 0.005, which is too small to be resolved here.", "Spins at the conduction edge: the band's two branches lie within 1 meV of each other. Near the zone-boundary point k = (0.5, 0, −0.5) they have no splitting that is linear in k, or one with a coefficient under 0.05 eV Å. The fit gives about 0.010, which is too small to be resolved here.", "The remaining notes are on the crystal's structure and ground state.", "In our tests on crystals of molecules, so narrow a gap in r²SCAN+rVV10 was typically 25 to 40% narrower than HSE06's, which may itself be too narrow."]}, "run_times": {"this_property": ["r²SCAN single point, 2 runs (78 atoms): 10 s (18 k-points) and 41 s (48 k-points) on 16 vCPUs.", "r²SCAN single point with band energies, 3 runs (78 atoms, 18 k-points): from 16 s (bands at 22 k-points) to 78 s (bands at 60 k-points) on 16 vCPUs, summing to 2.0 min.", "r²SCAN+SOC single point with band energies (78 atoms, 18 k-points, with a search for the band edges over many further k-points): 7.7 min on 16 vCPUs (Intel Xeon).", "Together these used 2.8 vCPU-hours."]}}